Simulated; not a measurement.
{"property": "core-level binding energies and their shifts (XPS)", "surface": "bare Ru(0001)", "species": "HI (hydrogen iodide), after a reaction on the surface. It is split into I (bonded to the surface's Ru) and H (bonded to the surface's Ru). Within the adsorbate 1 I–H bond opened.", "structure_from": "r²SCAN+rVV10 in our DFT code relaxed it, after a search with a learned potential. That search was for the whole adsorbate and met this product on the way, so other products may lie lower, and the barrier to it wasn't calculated. In that functional it lies at -3.50 eV from the clean slab and the free adsorbate.", "series": ["Core levels of the products of the adsorption of the hydrogen halides on bare Ru(0001), changing the halogen", "Core levels of the products of the adsorption of HI on the close-packed faces of bare metals, changing the metal", "Core levels of the products of the adsorption of HI on the metals, nitrides and oxides that meet in selective deposition, changing the surface", "Core levels of the products of the adsorption of HI on Ru(0001), changing how the surface is ended"], "slab": "The slab was cut from the bulk crystal, with 4 atomic layers. The lowest 2 are held at the bulk's places. Here its cell has 64 Ru, I and H in all, on 1.01 nm², which makes 0.99 of the added species per nm².", "definition": "A binding energy is the energy that takes one electron out of that atom's core shell, with the other electrons relaxed and the nuclei held, as in the main line of an X-ray photoelectron spectrum (XPS). It counts from the Fermi level. For a shift from a gas, the clean face's work function is added. A shift is this line less the other, so that a positive one is a higher binding energy. Its initial-state part is the change in the depth of the shell's Kohn–Sham level without a hole, and its final-state part is the rest, which is negative where the hole is better screened. Satellites, multiplets and vibrations are left out.", "method": "Plane-wave PAW DFT in VASP 6.6.1, in r²SCAN, RPBE and PBEsol, all on that one structure, with a cutoff of 450 eV, real-space projectors, Gaussian smearing of 0.15 eV, a shifted 3×3 mesh, and the Coulomb kernel cut off across the vacuum. The PAW files are Ru, I and H. Each energy is the difference of two self-consistent total energies, with and without the hole (ΔSCF). The hole is spherical and has no spin, and the rest of the core is frozen. The runs have no spin. The electron goes to the Fermi level. Our own classical correction, for a charge and its mirror image with the calculated dipole, takes out the repulsion of the hole's periodic images. Charges are Bader's, from critic2, and count the hole's own. They're only a rough guide to a shift, since a hole makes its atom's basin swell, and the border between two atoms of one element moves easily. So a species' gain of Bader electrons overstates what the hole draws from the slab, most of all where its atom is bonded to the surface. A bond here is a distance within about 0.4 Å of the sum of two covalent radii.", "scale": "The calculation gives only differences, so each functional is made to match one measured line of each element, which no shift depends on: I 3d5/2 at 627.56 eV in HI gas (as given by Beach, 1985); Ru 3d5/2 at 280 eV from the Fermi level in ruthenium (as given by the X-Ray Data Booklet).", "known_errors": "Our lab check was on faces of metals, clean and with atoms or small molecules. r²SCAN missed 19 measured shifts of the substrate's own top atoms by 0.07 eV on average, or 20% of their mean size (RPBE by 0.06 eV and PBEsol by 0.06 eV), and by 0.1 at most, and had the right sign in 15 of the 15 of 0.2 eV or more. It missed 34 binding energies by 0.20 eV on average, or 0.05% (RPBE by 0.26 eV and PBEsol by 0.27 eV), and by 0.7 at most. In a change of those from one species or surface to another it missed by 0.29 eV, or 23% of the changes' mean size. That met our own marks. It had no case like this one, with such a species on this sort of substrate, so these values' errors may be larger. On the molecules by which we chose the PAW files, r²SCAN's shifts differed on average from those of all-electron PySCF, whose whole core relaxes, by 0.05 eV for I (1%; 3 molecules; 0.32 eV in the final-state part alone) and 0.34 eV for Ru (5%; 3 molecules; 0.07 eV in the final-state part alone). In tests on Al, Cu or Ru, a line moved by 0.02 eV on average and 0.07 at most with the holes twice as far apart, at the same coverage (6 holes, in PBEsol); by 0.01 eV on average and 0.02 at most with a finer k-mesh (6 holes, in PBEsol); by 0.04 eV on average and 0.14 at most with a cutoff of 600 eV and exact projectors (6 holes, in r²SCAN). At the top of a tall species the holes' distance moved one by 0.11 eV. No thicker slab of a metal was tested. No shift of a surface species from a free molecule was checked against measurements, and such a one also has the error of the face's vacuum level. The lines are for this coverage, and include the field of the species in the other cells. In three PBEsol tests outside metals, a quarter of the coverage moved a line by 0.14 to 0.37 eV, or 14 to 27% of the species' change to the vacuum level. A line also depends on its structure: bonds 0.02 Å shorter moved one molecule's Hf 4f by 0.22 eV.", "substrate": {"about": "Its own lines are of a hole in a supercell of 96 atoms of the bulk crystal, at the slab's calculated lattice. The scales' crystals have lattices of their own, so even a pure metal's line can differ a little from the one that sets its scale.", "binding_energy_eV": {"Ru 3d5/2": {"r²SCAN": 279.99, "RPBE": 280.0, "PBEsol": 279.99}}, "clean_face's_work_function_eV": {"r²SCAN": 5.05, "RPBE": 4.87, "PBEsol": 5.17}, "work_function_with_the_species_in_r²SCAN_eV": 4.73}, "lines": [{"line": "I 3d5/2", "atom": "I1", "which_is": "I, bonded to 3 Ru of the surface", "atoms_like_it_with_itself": 1, "bond_lengths_ang": {"surface Ru": [2.71, 2.72, 2.72]}, "height_over_the_clean_face's_outermost_heavy_atom_ang": 2.2, "binding_energy_eV": {"r²SCAN": 619.92, "RPBE": 619.99, "PBEsol": 619.98}, "shifts": [{"from": "free HI's I bonded to H", "eV": {"r²SCAN": -2.6, "RPBE": -2.7, "PBEsol": -2.4}, "initial-state_part_in_r²SCAN_eV": 1.28, "final-state_part_in_r²SCAN_eV": -3.88}], "in_r²SCAN": {"bader_charge_without_and_with_the_hole_e": [-0.17, 0.07], "species'_gain_of_bader_electrons_with_the_hole": 0.76, "correction_for_the_hole's_images_already_included_eV": -0.01}}, {"line": "Ru 3d5/2", "atom": "Ru2", "which_is": "surface Ru bonded to 9 Ru, and to I of the species", "atoms_like_it_with_itself": 3, "bond_lengths_ang": {"Ru": "2.58 to 2.73", "species I": [2.71]}, "height_over_the_clean_face's_outermost_heavy_atom_ang": 0.0, "binding_energy_eV": {"r²SCAN": 279.7, "RPBE": 279.71, "PBEsol": 279.73}, "shifts": [{"from": "the substrate's own line", "eV": {"r²SCAN": -0.3, "RPBE": -0.28, "PBEsol": -0.26}, "initial-state_part_in_r²SCAN_eV": -0.26, "final-state_part_in_r²SCAN_eV": -0.04}], "in_r²SCAN": {"bader_charge_without_and_with_the_hole_e": [-0.01, -0.29], "correction_for_the_hole's_images_already_included_eV": 0.0}}, {"line": "Ru 3d5/2", "atom": "Ru3", "which_is": "surface Ru bonded to H and 9 Ru", "atoms_like_it_with_itself": 3, "bond_lengths_ang": {"H": [1.91], "Ru": "2.59 to 2.73"}, "height_over_the_clean_face's_outermost_heavy_atom_ang": 0.0, "binding_energy_eV": {"r²SCAN": 279.7, "RPBE": 279.71, "PBEsol": 279.72}, "shifts": [{"from": "the substrate's own line", "eV": {"r²SCAN": -0.29, "RPBE": -0.28, "PBEsol": -0.27}, "initial-state_part_in_r²SCAN_eV": -0.23, "final-state_part_in_r²SCAN_eV": -0.06}], "in_r²SCAN": {"bader_charge_without_and_with_the_hole_e": [0.02, -0.26], "range_of_the_like_atoms'_initial-state_shifts_from_this_one_eV": [-0.07, 0.0], "correction_for_the_hole's_images_already_included_eV": 0.0}}], "agreement_of_the_functionals": {"shifts_whose_sign_they_agree_on": 3, "shifts_whose_sign_they_disagree_on": 0, "their_mean_span": "0.12 eV, or 11% of the shifts' mean size"}, "clean_face's_top_atoms'_binding_energies_in_r²SCAN_eV": ["Ru bonded to 9 Ru, 0.0 Å deep: 279.65", "Ru bonded to 12 Ru, 2.0 Å deep: 280.16"], "structure": {"about": "In Å, with z along the outward normal. The atoms with lines are numbered, and the rest of the species and the slab's nearest atoms follow.", "cell_ang": [[10.788, 0.0, 0.0], [-5.394, 9.343, 0.0], [0.0, 0.0, 19.0]], "atoms": ["I1 0.00 0.00 0.00", "Ru2 -1.35 0.79 -2.21", "Ru3 -4.03 -3.91 -2.21", "H -4.04 -2.33 -1.13", "Ru -2.69 1.56 -4.28", "Ru -1.33 -0.78 -4.28", "Ru 0.02 1.56 -4.27", "Ru -4.03 -5.46 -4.28", "Ru -5.38 -3.12 -4.27", "Ru -2.68 -3.11 -4.27", "Ru -5.38 -6.19 -2.22", "Ru -2.67 -6.21 -2.23", "Ru -2.69 3.13 -2.23", "Ru -2.69 -1.57 -2.20", "Ru -4.05 0.79 -2.23", "Ru -1.33 -3.91 -2.23", "Ru -6.74 -3.90 -2.22", "Ru 0.02 -1.58 -2.21", "Ru 1.38 0.79 -2.21", "Ru -5.40 -1.55 -2.20"]}, "run_times": ["the ground state of a slab in VASP, in PBEsol and then RPBE and then r²SCAN (66 atoms): 836 s on 16 vCPUs (AMD EPYC).", "a core hole of a slab in VASP, in PBEsol and then RPBE and then r²SCAN, 3 runs (66 atoms): 899 to 1,760 s each on 16 vCPUs (AMD EPYC, Intel Xeon)."]}